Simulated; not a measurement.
{"material": "MoNi₃ on GaN(0001)", "family": "contacts to nitride semiconductors", "design": {"semiconductor": "GaN", "face": "(0001)", "contact": "MoNi3"}, "name": "MoNi₃ on GaN(0001)", "semiconductor": "GaN", "semiconductor_face": "(0001)", "contact": "MoNi3", "contact_structure": "relaxed from COD 1522820", "contact_space_group": "Pmmn", "spin": "none, so any magnetic order is left out", "terminating_element": null, "segregated_element": null, "method": "Periodic cells of alternating semiconductor and contact, each with two interfaces and its own orientation of the contact, which takes the strain. The learned potential PET-MAD chose each cell's endings and arrangement. Our DFT code then relaxed all but the semiconductor's middle in r²SCAN (PAW, 480 eV). A barrier joins r²SCAN's Fermi level to the bulk's HSE06 band edges through the electrostatic potential in that middle, with spin–orbit coupling in the valence edge. It is the named face's, and the interface energy is the mean of that face's and the opposite one's. The interface energy is against the bulk semiconductor and the strained contact, whose strain energy is the learned potential's, at the chemical potentials given, which are in the middle of any range that is left free, and against the pure element for any added atoms. That with no reservoir has each cell at the potentials that favour it least, of those that the two crystals allow. A relaxation has settled once its forces are under 0.12 eV/Å and the next step promises under 0.03 eV, or once they are under 0.35 eV/Å and two steps have gained under 0.03 eV.", "check_against_measurements": {"summary": "This method failed its comparison with measurements on such contacts. Against published electron barriers of 13 contacts on GaN and AlN, it was 1.16 eV off (root mean square), though studies of n-type and p-type layers differ by more than that among themselves. Within one study, the difference between two contacts was 1.00 eV off, which is worse than the 0.42 eV of predicting none. AlGaN₂, BN, most compounds and interface energies are unchecked. That comparison came before the search was made to favour stoichiometric faces, and a rerun of most of its cases was still worse than predicting none. The calculated gaps of GaN and AlN are 3.15 and 5.61 eV, against a measured 3.43 (Liu et al., MRS Proceedings) and 6.02 (Physical Review B 82, 075208, 2010). So these values are this method's, and aren't known to be a real contact's.", "properties": {}}, "notes": ["with one cell, the barrier is that of the arrangement found, and another search could give a different one", "on this polar face the barrier is rough, as the potential's slope in the semiconductor's middle is followed in a straight line to the face", "every interface is clean and at 0 K; the search lets the outer 3 to 4 Å of each crystal mix, which for a reactive metal can take up most or all of the contact, as that may be only 11 Å thick", "the search is short and can miss the lowest arrangement, and the barriers have no image lowering or band bending", "the k-mesh is shifted to leave out the zone's centre, so states at a band's very edge aren't sampled; a negative barrier means that the Fermi level lies in the band, and its size is rough", "VASP supplied the band edges' small steps from the k-mesh to the true extrema, and the spin–orbit shift", "in choosing the cells, any more or less N than a stoichiometric face has was priced at whichever end of the semiconductor's range of chemical potentials favours it least", "the search could add or remove outer atoms, so the element that meets the contact needn't be the one that usually ends this face"], "electron_barrier_eV": 0.81, "hole_barrier_eV": 2.34, "hse06_band_gap_eV": 3.15, "interface_energy_J_per_m2": 1.97, "interface_energy_with_no_reservoir_J_per_m2": 2.16, "values_are": "means over the cells", "cells_without_a_result": 0, "barrier_standard_error_eV": 0.27, "barrier_standard_error_is": "from the 0.27 eV by which such a contact's cells usually scatter", "chemical_potentials_against_the_elements_eV": {"Ga": -0.65, "N": -0.65, "Mo": -0.11, "Ni": -0.04}, "cells": [{"contact_face": "(111)", "contact_strains_percent": [4.8, -5.5], "area_angstrom2": 35.2, "formula": "Ga37Mo8N36Ni29", "electron_barrier_eV": 0.81, "hole_barrier_eV": 2.34, "interface_energy_J_per_m2": 1.97, "rough_electron_barrier_at_the_opposite_face_eV": 1.46, "k_mesh": [6, 6, 1], "largest_force_eV_per_angstrom": 0.113, "relaxation_settled": true, "thickest_mixed_layer_angstrom": 0.8, "contact_atoms": 37, "contact_atoms_over_3.6_angstrom_from_the_semiconductors": 21, "structure_from_the_learned_potential": {"lattice_angstrom": [[6.377, 0.0, 0.0], [-3.188, 5.523, 0.0], [-0.815, -1.342, 36.16]], "species": ["Ni", "Ni", "Mo", "Ni", "Ni", "Mo", "Ni", "Ni", "Ni", "N", "N", "N", "N", "Ga", "Ga", "Ga", "Ga", "N", "N", "N", "N", "Ga", "Ga", "Ga", "Ga", "N", "N", "N", "N", "Ga", "Ga", "Ga", "Ga", "N", "N", "N", "N", "Ga", "Ga", "Ga", "Ga", "N", "N", "N", "N", "Ga", "Ga", "Ga", "Ga", "N", "N", "N", "N", "Ga", "Ga", "Ga", "Ga", "N", "N", "N", "N", "Ga", "Ga", "Ga", "Ga", "N", "N", "N", "N", "Ga", "Ga", "Ga", "Ga", "N", "N", "N", "N", "Ga", "Ga", "Ga", "Ga", "Ni", "Ni", "Ga", "Ni", "Ni", "Ni", "Ni", "Mo", "Ni", "Ni", "Mo", "Ni", "Ni", "Ni", "Ni", "Mo", "Ni", "Ni", "Mo", "Ni", "Ni", "Ni", "Ni", "Mo", "Ni", "Ni", "Mo", "Ni", "Ni"], "cartesian_positions_angstrom": [[4.593, 0.986, -14.522], [1.212, 4.061, -14.345], [2.287, 1.533, -13.864], [-1.122, 4.536, -13.713], [-0.07, 2.122, -13.36], [3.032, 5.175, -12.822], [4.159, 2.722, -12.561], [3.732, 0.065, -12.441], [1.715, 3.192, -12.254], [-3.17, 5.511, -10.809], [4.732, 2.751, -10.715], [3.228, 0.008, -10.635], [1.595, 2.757, -10.496], [-0.044, 1.844, -10.124], [-1.558, 4.585, -10.121], [3.195, 1.826, -10.0], [1.611, 4.622, -9.979], [-1.59, 4.606, -8.138], [-0.014, 1.832, -8.137], [3.192, 1.836, -8.057], [1.61, 4.614, -8.057], [1.584, 2.752, -7.469], [-1.59, 2.766, -7.465], [-0.005, 5.521, -7.447], [0.02, 0.009, -7.454], [0.007, 0.002, -5.508], [4.786, 2.765, -5.512], [-0.001, 5.519, -5.502], [1.59, 2.76, -5.513], [1.598, 4.601, -4.871], [3.189, 1.843, -4.873], [-1.592, 4.601, -4.862], [0.0, 1.843, -4.865], [1.594, 4.602, -2.917], [3.188, 1.841, -2.917], [-1.594, 4.602, -2.917], [0.0, 1.841, -2.917], [0.0, 0.0, -2.277], [4.783, 2.761, -2.277], [0.0, 5.522, -2.277], [1.594, 2.761, -2.277], [0.0, 0.0, -0.32], [4.783, 2.761, -0.32], [0.0, 5.522, -0.32], [1.594, 2.761, -0.32], [1.594, 4.602, 0.32], [3.188, 1.841, 0.32], [-1.594, 4.602, 0.32], [0.0, 1.841, 0.32], [1.594, 4.602, 2.277], [3.188, 1.841, 2.277], [-1.594, 4.602, 2.277], [0.0, 1.841, 2.277], [0.0, 0.0, 2.917], [4.783, 2.761, 2.917], [0.0, 5.522, 2.917], [1.594, 2.761, 2.917], [0.002, -0.002, 4.879], [4.78, 2.761, 4.876], [-0.001, 5.522, 4.881], [1.593, 2.759, 4.878], [1.596, 4.601, 5.501], [3.189, 1.842, 5.504], [-1.594, 4.599, 5.506], [-0.004, 1.842, 5.497], [-0.012, 1.843, 7.461], [1.599, 4.598, 7.468], [3.186, 1.844, 7.473], [-1.592, 4.594, 7.477], [0.004, 0.008, 8.075], [3.194, 0.003, 8.074], [1.581, 2.753, 8.078], [4.778, 2.754, 8.111], [3.214, 0.005, 10.034], [0.021, 0.022, 10.034], [1.564, 2.748, 10.042], [4.785, 2.738, 10.113], [1.605, 4.571, 10.645], [-1.526, 4.609, 10.675], [3.116, 1.832, 10.762], [0.011, 1.876, 10.822], [-3.128, 5.433, 12.185], [4.312, 3.033, 12.508], [4.208, 0.479, 12.95], [1.933, 3.548, 13.084], [1.946, 1.08, 13.247], [-0.35, 4.22, 13.796], [-0.338, 1.736, 13.861], [-2.649, 4.741, 14.398], [3.647, 2.19, 14.695], [1.453, 5.276, 15.163], [1.308, 2.701, 15.292], [2.325, 0.31, 15.688], [-1.002, 3.263, 15.955], [-0.002, 0.857, 16.373], [3.028, 3.785, 16.658], [4.039, 1.407, 17.066], [0.736, 4.342, 17.275], [1.721, 1.918, 17.711], [-1.582, 4.874, 17.895], [-0.571, 2.499, 18.31], [2.48, 5.44, 18.567], [3.462, 3.004, 19.037], [3.314, 0.427, 19.267], [1.15, 3.574, 19.653], [1.028, 0.987, 19.909], [-1.175, 4.104, 20.305], [5.077, 1.525, 20.501], [2.902, 4.637, 20.969], [2.747, 2.057, 21.252]]}, "structure_relaxed_in_r2scan": {"lattice_angstrom": [[6.377, 0.0, 0.0], [-3.188, 5.523, 0.0], [-0.832, -1.33, 36.212]], "species": ["Ni", "Ni", "Mo", "Ni", "Ni", "Mo", "Ni", "Ni", "Ni", "N", "N", "N", "N", "Ga", "Ga", "Ga", "Ga", "N", "N", "N", "N", "Ga", "Ga", "Ga", "Ga", "N", "N", "N", "N", "Ga", "Ga", "Ga", "Ga", "N", "N", "N", "N", "Ga", "Ga", "Ga", "Ga", "N", "N", "N", "N", "Ga", "Ga", "Ga", "Ga", "N", "N", "N", "N", "Ga", "Ga", "Ga", "Ga", "N", "N", "N", "N", "Ga", "Ga", "Ga", "Ga", "N", "N", "N", "N", "Ga", "Ga", "Ga", "Ga", "N", "N", "N", "N", "Ga", "Ga", "Ga", "Ga", "Ni", "Ni", "Ga", "Ni", "Ni", "Ni", "Ni", "Mo", "Ni", "Ni", "Mo", "Ni", "Ni", "Ni", "Ni", "Mo", "Ni", "Ni", "Mo", "Ni", "Ni", "Ni", "Ni", "Mo", "Ni", "Ni", "Mo", "Ni", "Ni"], "cartesian_positions_angstrom": [[4.577, 0.983, -14.565], [1.203, 4.07, -14.35], [2.283, 1.606, -13.891], [-1.109, 4.588, -13.76], [-0.091, 2.128, -13.416], [3.065, 5.171, -12.82], [4.16, 2.739, -12.562], [3.737, 0.09, -12.453], [1.672, 3.212, -12.265], [-3.169, 5.507, -10.807], [4.73, 2.753, -10.707], [3.232, 0.017, -10.644], [1.585, 2.757, -10.508], [-0.05, 1.841, -10.115], [-1.553, 4.589, -10.122], [3.188, 1.832, -10.006], [1.612, 4.625, -9.985], [-1.59, 4.606, -8.133], [-0.016, 1.829, -8.126], [3.189, 1.837, -8.056], [1.607, 4.611, -8.057], [1.582, 2.75, -7.468], [-1.593, 2.766, -7.466], [-0.006, 5.522, -7.448], [0.019, 0.006, -7.452], [0.003, 0.002, -5.502], [4.782, 2.766, -5.509], [-0.004, 5.521, -5.499], [1.586, 2.761, -5.51], [1.593, 4.602, -4.872], [3.184, 1.844, -4.875], [-1.595, 4.602, -4.864], [-0.004, 1.844, -4.868], [1.594, 4.602, -2.917], [3.188, 1.841, -2.917], [-1.594, 4.602, -2.917], [0.0, 1.841, -2.917], [0.0, 0.0, -2.277], [4.783, 2.761, -2.277], [0.0, 5.522, -2.277], [1.594, 2.761, -2.277], [0.0, 0.0, -0.32], [4.783, 2.761, -0.32], [0.0, 5.522, -0.32], [1.594, 2.761, -0.32], [1.594, 4.602, 0.32], [3.188, 1.841, 0.32], [-1.594, 4.602, 0.32], [0.0, 1.841, 0.32], [1.594, 4.602, 2.277], [3.188, 1.841, 2.277], [-1.594, 4.602, 2.277], [0.0, 1.841, 2.277], [0.0, 0.0, 2.917], [4.783, 2.761, 2.917], [0.0, 5.522, 2.917], [1.594, 2.761, 2.917], [0.004, -0.008, 4.877], [4.781, 2.755, 4.874], [0.001, 5.516, 4.878], [1.595, 2.754, 4.875], [1.596, 4.594, 5.504], [3.19, 1.834, 5.506], [-1.59, 4.592, 5.51], [-0.002, 1.835, 5.497], [0.0, 1.827, 7.452], [1.606, 4.584, 7.464], [3.194, 1.826, 7.468], [-1.58, 4.579, 7.475], [0.013, -0.008, 8.078], [3.205, -0.012, 8.096], [1.592, 2.737, 8.087], [4.789, 2.733, 8.11], [3.225, -0.016, 10.055], [0.032, -0.007, 10.019], [1.579, 2.724, 10.038], [4.803, 2.705, 10.087], [1.624, 4.549, 10.67], [-1.524, 4.565, 10.673], [3.138, 1.824, 10.792], [0.025, 1.842, 10.819], [-3.075, 5.398, 12.202], [4.263, 3.085, 12.587], [4.292, 0.505, 13.026], [1.868, 3.573, 13.071], [2.01, 1.107, 13.252], [-0.39, 4.299, 13.808], [-0.224, 1.912, 13.575], [-2.707, 4.804, 14.425], [3.669, 2.201, 14.742], [1.394, 5.244, 15.237], [1.293, 2.681, 15.286], [2.29, 0.379, 15.685], [-1.024, 3.304, 15.975], [-0.036, 0.892, 16.382], [2.978, 3.806, 16.668], [4.009, 1.435, 17.095], [0.709, 4.371, 17.336], [1.696, 1.912, 17.736], [-1.612, 4.88, 17.896], [-0.582, 2.531, 18.315], [2.456, 5.47, 18.603], [3.448, 3.022, 19.038], [3.284, 0.439, 19.3], [1.138, 3.592, 19.679], [1.014, 1.018, 19.934], [-1.199, 4.108, 20.298], [5.06, 1.542, 20.507], [2.887, 4.669, 21.002], [2.738, 2.096, 21.266]]}}], "notes_on_the_results": {"notes": ["the search could add or remove atoms at the chemical potentials given, as if from a reservoir, and the interface energy includes what that gained; had the two crystals been their only source, with pure elements left over, the same cells would give 2.16 J/m², or less if those elements reacted in turn"]}, "run_times": ["structure search with the learned potential PET-MAD (110 atoms): 743 s on 16 vCPUs (AMD EPYC).", "r²SCAN relaxation in our DFT code (110 atoms): 83 s on 16 vCPUs (AMD EPYC).", "r²SCAN single point in our DFT code (110 atoms): 919 s on 16 vCPUs (Intel Xeon)."]}